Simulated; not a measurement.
{"material": "amorphous Si₆₇B₁₉Al₁₄ oxide", "nominal_atomic_percent": {"Al": 4.94, "B": 6.7, "O": 64.73, "Si": 23.63}, "how_its_cells_were_made": "The learned potential PET-MAD-S 1.6 cooled 6 melts of about 102 atoms (starting temperature 4100 to 4500 K) at 110 to 120 K/ps, with its pressure corrected to DFT's, to 45% of their starting temperature, and then to 300 K in a few ps. VASP, in r²SCAN+rVV10 without spin, then relaxed each glass's atoms and volume at 0 K. Springs kept the hot anions from pairing. So fast a quench leaves more disorder than a real glass has, and the composition may really crystallise or unmix.", "cell": "Number 3 of 6. One cell's values scatter about the glass's.", "atoms_in_the_cell": {"Al": 5, "B": 7, "O": 66, "Si": 24}, "structure": {"method": "A learned potential's quench, last relaxed in r²SCAN+rVV10 by our DFT code.", "cubic_cell_side_angstrom": 11.511, "positions_angstrom": {"Al": [[2.12, 8.73, 5.56], [10.96, 5.64, 10.83], [6.16, 8.48, 4.71], [0.49, 3.34, 4.31], [4.9, 6.11, 10.05]], "B": [[9.44, 7.32, 0.96], [0.02, 0.73, 5.43], [3.29, 10.79, 0.1], [2.2, 5.42, 11.11], [10.46, 5.86, 4.73], [0.48, 6.88, 1.65], [2.97, 5.0, 7.4]], "O": [[10.77, 6.87, 0.87], [4.0, 5.2, 6.49], [7.76, 4.09, 11.33], [5.09, 2.53, 7.78], [9.6, 6.65, 4.06], [8.67, 4.43, 2.3], [3.81, 2.11, 10.05], [6.36, 0.27, 7.57], [2.73, 10.08, 1.13], [5.72, 7.22, 5.79], [8.12, 8.61, 9.47], [5.05, 9.02, 3.49], [1.98, 4.25, 0.34], [4.8, 6.85, 8.32], [6.03, 2.08, 11.29], [1.17, 8.02, 1.83], [0.19, 10.43, 1.84], [2.98, 8.52, 9.44], [9.11, 4.79, 7.16], [7.07, 1.07, 2.94], [9.21, 2.3, 3.75], [0.2, 2.06, 5.37], [9.41, 11.42, 2.6], [10.03, 9.8, 7.91], [7.86, 6.03, 9.12], [0.84, 3.16, 2.62], [2.08, 7.14, 4.88], [0.56, 9.11, 6.21], [3.28, 8.45, 6.83], [5.46, 4.3, 1.09], [7.85, 4.26, 4.9], [4.45, 11.49, 0.24], [8.87, 2.11, 1.18], [3.2, 4.21, 8.51], [5.96, 1.61, 5.38], [0.85, 5.72, 2.2], [3.45, 5.86, 10.85], [10.31, 9.23, 3.76], [1.01, 10.17, 8.54], [10.42, 4.47, 4.34], [5.43, 4.26, 9.91], [6.48, 5.05, 7.03], [3.81, 2.28, 1.18], [3.2, 4.45, 2.57], [1.8, 5.62, 7.21], [5.19, 2.86, 3.3], [6.14, 7.08, 10.72], [1.11, 6.11, 10.75], [7.8, 8.54, 4.29], [4.67, 0.21, 3.65], [5.53, 10.06, 5.63], [8.9, 7.99, 1.97], [7.56, 9.49, 7.08], [8.74, 6.95, 11.38], [1.6, 4.5, 4.9], [2.69, 10.89, 10.38], [10.32, 4.25, 0.15], [10.45, 5.89, 9.22], [11.3, 6.23, 5.68], [11.49, 0.0, 4.25], [9.16, 7.4, 7.37], [0.86, 9.2, 11.02], [11.39, 0.12, 6.65], [7.58, 2.67, 7.07], [2.86, 10.06, 4.69], [5.19, 9.51, 8.27]], "Si": [[1.22, 9.45, 1.08], [4.49, 1.55, 11.43], [5.29, 6.1, 6.79], [10.75, 10.66, 3.13], [4.0, 8.41, 8.19], [11.5, 10.14, 7.27], [8.75, 8.84, 7.97], [5.73, 1.42, 3.8], [7.65, 7.23, 10.2], [9.23, 6.01, 8.22], [9.14, 8.14, 3.59], [4.35, 3.21, 9.02], [1.82, 9.65, 9.79], [8.99, 3.71, 0.84], [8.63, 1.31, 2.58], [6.14, 10.24, 7.17], [4.37, 10.25, 4.26], [6.23, 3.68, 11.33], [7.76, 4.19, 6.53], [1.69, 4.33, 1.94], [6.25, 1.76, 6.95], [1.41, 5.9, 5.62], [4.39, 3.51, 2.06], [8.96, 3.89, 3.79]]}}, "density": {"method": "The volume that VASP's r²SCAN+rVV10 gave after the learned potential's quench.", "known_error": "It was 4% from the measured density (root mean square) in 45 oxide glasses and dense films.", "caution": "Some of these results are doubtful; see the notes after them.", "g_per_cm3": 2.11, "notes_on_the_results": {"caution": ["In this cell, 9.3% of the volume lies over 2.2 Å from any atom, where another cell of this glass has 3%. Such holes can put the density, the conductivity and the dielectric constants far under a dense film's."]}}, "thermal_conductivity": {"method": "Calculated by the harmonic theory of Allen and Feldman, in r²SCAN+rVV10 without spin, by our plane-wave PAW DFT code. That relaxed the cell's atoms again at its volume, to 0.003 eV/Å, and found its force constants by perturbation theory, at 500 eV and Γ. They were interpolated to 4×4×4 wavevectors, with the long-ranged forces of the Born charges. A mode's diffusivity sums its couplings to the others by the heat flux, and we gave that sum's delta function a Gaussian's standard deviation of 1.5 meV, which is four spacings of the lower half of the modes. The modes have Bose–Einstein statistics, and the structure is frozen at every temperature. Anharmonicity, the long free paths of sound waves, any electrons' heat and a film's interfaces are left out.", "known_error": "It usually reads low, and it failed its check on films. For about 55 bulk oxide glasses at room temperature, it gave a median 0.8 of the measured value, and 0.65 to 1.1 for eight in ten. About a quarter of those were measured as diffusivities, which we multiplied by our own heat capacities. For 19 oxide and nitride films the median was 0.8 too, but that range was 0.5 to 1.6, and it predicted the changes between one laboratory's films no better than assuming none. In–Zn and In–Ga–Zn oxides read 0.45 to 0.75, and no oxide of Hf or Zr could be checked. Other temperatures are nearly unchecked, and the cold values can be much lower still, as Si₃N₄'s was at 100 K.", "at_300_k_w_per_m_k": 0.786, "along_x_y_and_z_at_300_k_w_per_m_k": [0.806, 0.835, 0.717], "by_temperature_w_per_m_k": {"100 K": 0.4, "150 K": 0.548, "200 K": 0.651, "250 K": 0.728, "300 K": 0.786, "400 K": 0.866, "500 K": 0.918, "600 K": 0.951}}, "dielectric_response": {"method": "Perturbation theory in r²SCAN+rVV10 by our DFT code, on a shifted 2×2×2 mesh, with the ions' part from the harmonic modes at Γ. One soft mode can dominate that part in a cell.", "known_error": "These weren't themselves checked against measurements. In 356 oxide cells both constants were a median 2% above those of a method in VASP, whose static constant erred by about 25% against measured oxides. That one was 1.6 to 1.8 times too high for five of nine films with much La or Zr, and only 0.4 to 0.6 of the four highest measured constants, those of Nb₂O₅, SrTa₂O₆, LaLuO₃ and a bismuth borate.", "electronic_dielectric_constant": 2.12, "static_dielectric_constant": 3.83, "mean_born_charges_e": {"Al": 2.65, "B": 2.2, "O": -1.58, "Si": 3.15}}, "run_times": ["r²SCAN+rVV10 relaxation, perturbation theory with a field and Allen–Feldman sums in our DFT code (102 atoms): 378 s on 16 vCPUs (AMD EPYC)."]}